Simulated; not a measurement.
{"formula": "U2PS", "space_group": "R-3m", "property": "Bader charges", "method": {"name": "r²SCAN, with Bader's analysis of the density", "program": "our DFT code", "known_error": "In our tests on over 100 crystals, our DFT code's and VASP's mean charges of an element differed by 0.01 e in the median, and by about 0.3 e at most, in perchlorates, where our DFT code's match a calculation with all the electrons."}, "notes": ["A Bader charge is not an oxidation state: in a salt it's usually smaller, and in an alloy it also counts how the atoms share the space.", "Our own script averages the atoms' charges, and gives any maximum of the density on a bond between two like atoms of a non-metal or metalloid to those atoms.", "Electrons between the atoms, as in an electride, count as an atom's unless the density has a maximum there.", "The values leave out spin–orbit coupling.", "The remaining notes are on the crystal's structure and ground state.", "A partly filled 5f shell has several states in r²SCAN, and a calculation can end in one that is up to 0.1 eV per atom above the lowest, with another gap and another ranking of the magnetic orders. In our tests, r²SCAN's volumes for metals with moments on uranium ran from 4% too small to 7% too large.", "DFT can miss strong correlation in the 5f bands of uranium, so the real states at the Fermi level may be quite different.", "r²SCAN can give a metal moments that are too large, or that the real one lacks, and can choose the wrong order."], "caution": "The crystal's structure or ground state is in some doubt; see the notes after the results.", "structure": {"cell": {"a": 4.095, "c": 18.584}, "sites": [["U", "6c", 0, 0, 0.2503], ["P", "3a", 0, 0, 0], ["S", "3b", 0, 0, 0.5]], "relaxed_in": "r²SCAN", "starting_structure": "a calculated one from the Alexandria database"}, "values": {"mean_charges_e": {"U": 1.61, "P": -1.74, "S": -1.48}, "mean_basin_volumes_Å3": {"U": 21.3, "P": 24.7, "S": 22.7}}, "ground_state": {"method": "r²SCAN", "program": "our DFT code", "energy_above_hull_meV_per_atom": 0, "magnetic_order": "ferromagnetic"}, "notes_on_the_results": {"notes": ["The remaining notes are on the crystal's structure and ground state.", "The ground state's moments on uranium are the spins alone, without the orbital moments that spin–orbit coupling brings. The real moments on uranium, and their order, may be quite different, and in many such metals they vanish."]}, "run_times": {"this_property": ["Our DFT code, r²SCAN single point with Bader charges (4 atoms, 3,136 k-points, spin-polarised): 39 s on 16 vCPUs (Intel Xeon)."]}}